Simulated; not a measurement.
{"formula": "BaCaPt8B2", "space_group": "P6/mmm", "property": "optical response and colour of a metal", "method": {"name": "r²SCAN", "program": "dft", "known_error": "In our tests on 21 metals, its reflectance near 633 nm missed the measured one by 4 percentage points in the median, but by 19 to 28 in copper, TiN and AuAl₂, and in an earlier test by 38 in VN."}, "notes": ["The spectrum is that of independent particles, without local fields or spin–orbit coupling. The free electrons' damping isn't calculated, but taken as 0.1 eV. The transitions between bands are smeared by 0.1 eV, and their lifetimes, which would smooth peaks and dips, are left out.", "A reflectance is a flat surface's at normal incidence, and the colour is that of its mirror reflection in daylight. They and ε are means over polarisations. The film is free-standing and has that mean ε, and the sunlight is AM1.5G. The sphere is far smaller than the wavelength, and a value for a range is a mean over photon energy.", "The lowest plasmon is taken as the first energy at which ε₁ rises through zero with an ε₂ under 2, or under 5 if that zero is sharp. The strongest peak of energy loss can lie far higher. Over 8 eV ε₁ often grazes zero, so the plasmon can be many eV wide, and another zero could have counted. Its energy hasn't been tested against measurement."], "values": {"unscreened_plasma_energy_of_free_electrons_eV": 3.81, "least_unscreened_plasma_energy_over_polarisations_eV": 2.99, "polarisation_of_plasmon_and_onset": "along c", "lowest_plasmon_eV": 15.94, "interband_onset_eV": null, "reflectance_percent": {"450 nm": 50, "550 nm": 54, "633 nm": 57, "650 nm": 57}, "permittivity_at_633_nm": {"ε1": -1.9, "ε2": 22}, "interband_ε2": {"0.5 eV": 36, "0.75 eV": 35, "1 eV": 34, "1.25 eV": 32, "1.5 eV": 33, "2 eV": 21, "3 eV": 13, "5 eV": 4.7}, "plasmonic_quality_−ε1/ε2_at_633_nm": 0.08, "colour_CIELAB": {"L*": 79, "a*": 1, "b*": 4, "C*": 5}, "sunlight_absorbed_by_an_opaque_piece_percent": 42, "daylight_through_a_10_nm_film_percent": 24, "width_of_hyperbolic_range_eV": 0.0, "absorption_of_a_small_sphere_in_water_um2_per_um3": {"400 to 700 nm": 15, "700 to 1350 nm": 4.5}, "mean_interband_ε2_from_800_to_2500_nm": 34}, "structure": {"cell": {"a": 5.557, "c": 7.507}, "sites": [["Ba", "1a", 0, 0, 0], ["Ca", "1b", 0, 0, 0.5], ["Pt", "2c", "1/3", "2/3", 0], ["Pt", "6i", 0.5, 0, 0.3047], ["B", "2d", "1/3", "2/3", 0.5]], "relaxed_in": "r²SCAN", "starting_structure": "a calculated one from the Open Quantum Materials Database"}, "ground_state": {"method": "r²SCAN", "program": "dft", "energy_above_hull_meV_per_atom": 0, "magnetic_order": "none"}, "notes_on_the_results": {"notes": ["The free electrons' plasma energy is 3.81 eV (3.0 across c and 5.1 along c). The plasmon is given for light polarised along c, where the crystal conducts best. That polarisation's ε₁ first rises through zero at 1.26 eV, but with an ε₂ of 30 that is too damped to count as a plasmon. The lowest zero that is sharp, or has little loss, is the plasmon at 15.94 eV.", "Up to 8 eV, the mean ε₂ of the transitions between bands has a local peak of 5.5 at 6.2 eV. For light polarised along c, the ε₂ of the transitions between bands is already over 1 at 0.3 eV, the lowest energy that is looked at, so no onset is given. A clear window, in which it stays under 1 just above the plasmon, is looked for only where the plasmon lies under 5 eV.", "Between 0.5 and 5 eV, a small sphere of it in water absorbs with its most prominent peak at 4.92 eV, where its cross-section for each volume is 83 μm² per μm³ and ε is −1.2 + 5.1i for the polarisation that absorbs most. The sphere's plasmon needs ε₁ near −3.5 and a small ε₂.", "From 0.45 eV to 1.26 eV, ε₁ is negative for one polarisation and positive for another, and that is the widest of several such stretches. But to count as hyperbolic it has to be larger in size than ε₂ in both, and no such range is 0.05 eV wide. Within that stretch it comes nearest at 0.65 eV, where ε is 19 + 38i across c and −53 + 44i along c."]}, "run_times": {"this_property": ["r²SCAN single point with independent-particle optics (12 atoms, 384 k-points, 197 bands, k·p interpolation between the k-points): 3.0 min on 4 vCPUs (AMD EPYC)."]}}